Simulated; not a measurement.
{"formula": "BaGaGe", "space_group": "P6_3/mmc", "property": "phonon-limited electrical resistivity", "method": {"name": "An attempt at harmonic phonons and their coupling to the electrons by linear response in r²SCAN, without spin–orbit coupling, and then at the Boltzmann equation, whose result our own script scales to the converged plasma energy", "program": "dft", "known_error": "In our tests, several metals that have been made had an imaginary phonon in PBEsol, and of the 48 that didn't, three had one in r²SCAN."}, "notes": ["The DFT code relaxed the crystal again in r²SCAN, where its volume is the same. Linear response gave its harmonic phonons and their coupling to the electrons, on a mesh that stands for a supercell 17 Å wide. The electrons' smearing of 0.4 eV, with which the phonons were calculated, can hide a weak charge-density wave. For the sums over the Fermi surface, the phonons and their coupling were interpolated onto a much denser mesh."], "caution": "Some of these results are doubtful; see the notes after them.", "values": {"resistivity_300K_microohm_cm": null}, "structure": {"cell": {"a": 4.33, "c": 20.593}, "sites": [["Ba", "2a", 0, 0, 0], ["Ba", "2b", 0, 0, 0.25], ["Ga", "4f", "1/3", "2/3", 0.1351], ["Ge", "4f", "1/3", "2/3", 0.6165]], "relaxed_in": "r²SCAN", "starting_structure": "a calculated one from the Materials Project"}, "ground_state": {"method": "r²SCAN", "program": "dft", "energy_above_hull_meV_per_atom": 0, "magnetic_order": "none"}, "notes_on_the_results": {"notes": ["No value is given. Its phonons are real at the calculated wavevectors but come out imaginary between them, as they do in a crystal that is nearly unstable, or on a mesh that is too coarse. There were 2 runs, in which the phonons' mesh, the k-points and the Fermi surface's mesh stood for supercells of the following widths. At 13, 39 and 104 Å, some phonons came out imaginary between the calculated wavevectors, and λ was 2.04. At 17, 35 and 104 Å, some phonons came out imaginary between the calculated wavevectors, and λ was 1.88. No larger mesh was tried, by our limits on a calculation's memory and time.", "The run's numbers follow all the same. They may be far off.", "By the Boltzmann equation, phonons give a perfect crystal 204 μΩ cm at 300 K, as the inverse of its mean conductivity. It is 164 in the plane of a and b, and 397 along c.", "Carriers, in r²SCAN: a plasma energy of 3.29 eV, 0.44 states per eV per atom at the Fermi level, and a root mean square speed of 0.51 × 10⁶ m/s. The plasma energy is a root mean square over directions. It is 3.57 in the plane of a and b, and 2.64 along c.", "Scattering: λ = 1.88, and λ_tr = 1.91 with each collision counted by how much it turns the current. Half of λ_tr comes from phonons under 4.6 meV. The lifetime, by Drude's formula, is 2.21 fs.", "In μΩ cm, the resistivity is 1207 λ_tr over the square of the plasma energy in eV, times 0.99 for how fully 300 K excites the phonons, and times 0.97 for the rest: the current favours the states that scatter least, and the bands change within kT of the Fermi level. With only the temperature and the phonons' excitation changed, as in Ziman's formula, it rises by 0.338% per K at 300 K, and falls to 48.3 μΩ cm at 77 K, where that formula errs high. Half of the resistivity at 77 K comes from phonons under 4.5 meV.", "The mean free path, weighted by the current, is 1.23 nm. That is so short that a real crystal's resistivity would begin to saturate, below this value. A square wire 8 nm wide along a, the best of three directions at right angles, would have 183 μΩ cm, if its walls scatter every electron diffusely. Wires in other directions may differ: in our two tests on cubic metals, they gave up to 7% more in NiAl, and about twice as much in ReO₃.", "By Drude's formula, the resistivity is scaled from the plasma energy on the Fermi surface's mesh to the converged one. The mean free path isn't scaled, and its change with the mesh isn't given. With an eighth of the points on the mesh for the Fermi surface, the resistivity comes out 2% higher, and changes by up to 2% along single directions, and the wire's differs by 2%. The full mesh's density of states is within 3% of the converged one. These numbers are from the run at 17, 35 and 104 Å. At q = (0, 0, 0.5) and q = (0.5, 0, 0.5) in the reciprocal axes of the cell that is given, where a distortion would double the primitive cell, the phonons are merely interpolated, so an instability there could be missed. The usual correction of the interpolated phonons, from a finer mesh of k-points, couldn't be had, so they are interpolated plainly, which can put λ a fifth or more off.", "Its λ is over 1.3, and one so large is often overstated. In our test, three compounds with one got about two to four times the λ that measurements give. The resistivity rises with λ.", "The remaining notes are on the crystal's structure and ground state.", "An estimate puts this formula's other structure higher. It rests on a stored DFT result in the DFT code's r²SCAN+rVV10, shifted by a fit to the scale of the DFT code's r²SCAN. Only the shift depends on a structure that a learned potential relaxed."]}, "run_times": {"this_property": ["r²SCAN single point (12 atoms, 54 k-points): 8 s on 4 vCPUs (Intel Xeon 6975P-C).", "r²SCAN single point (12 atoms, 432 k-points): 8 s on 16 vCPUs (AMD EPYC).", "r²SCAN relaxation (12 atoms, 162 k-points, 2 steps): 18 s on 4 vCPUs (Intel Xeon Platinum 8375C).", "r²SCAN DFPT electron–phonon coupling with its ground state, Boltzmann resistivity and Eliashberg equations, 2 runs (12 atoms): 20 min (128 k-points, 16-point q-mesh, 3,456-point fine k- and q-mesh) and 54 min (243 k-points, 9-point q-mesh, 4,608-point fine k- and q-mesh) on 60 vCPUs (Intel Xeon).", "Together these used 74 vCPU-hours."]}}